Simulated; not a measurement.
{"formula": "ZnSb2O6", "space_group": "P4_2/mnm", "property": "point defect", "of": {"defect": "O vacancy", "site": ["O", "4f", 0.3111, 0.3111, 0]}, "method": {"name": "DD-RSH-CAM supercell at one k-point, with the atoms held where r²SCAN left them after a search in PBEsol, and corrected for its size", "program": "VASP 6.6.1, with our DFT code for the band gap and the permittivities, and pydefect 0.10.1 for the correction", "known_error": "Seven anion vacancies' levels were 0.2 eV from measured ones on average."}, "notes": ["In our tests on nine oxides of Zn, Cd or main-group metals, DD-RSH-CAM's gap was always wider than the measured one, by 0.7 eV on average. So this gap may be too wide, and levels may lie nearer one edge or both than is given.", "The remaining notes are on the crystal's structure and ground state.", "The gap of an oxide of Zn, Cd, In or tetravalent Sn in r²SCAN is often half the real one."], "caution": "Some of these results are doubtful; see the notes after them.", "structure": {"cell": {"a": 4.682, "c": 9.294}, "sites": [["Zn", "2a", 0, 0, 0], ["Sb", "4e", 0, 0, 0.3322], ["O", "4f", 0.3111, 0.3111, 0], ["O", "8j", 0.3007, 0.3007, 0.3267]], "relaxed_in": "r²SCAN", "starting_structure": "a measured one from the Crystallography Open Database"}, "values": {"host_band_gap_eV": 4.09, "stable_charges": null, "transition_levels": [{"charges": "+2/0", "above_valence_band_eV": null, "below_conduction_band_eV": null}]}, "ground_state": {"method": "r²SCAN", "program": "our DFT code", "energy_above_hull_meV_per_atom": 0, "magnetic_order": "none"}, "notes_on_the_results": {"notes": ["Charges from +2 to 0 were calculated, in a supercell of 90 atoms whose images lie 10.4 Å apart. There, at one mean-value k-point, away from Γ, VASP relaxed seven defect structures with PBEsol, and then, with r²SCAN, the best at each charge that the defect held. A relaxation stops, often at its first step in the second functional, once it is predicted to gain under 4 meV more in the first or 8 meV in the second, and that gain is counted. One that runs out of steps may have up to 50 meV left. The size correction (after Kumagai and Oba) uses a static permittivity of 10.0 to 12.6 by axis. Of two sites it is on the one that is lowest at a charge of +2, by 0.04 eV in PBEsol. Its other charges were started only there, and on another site its levels may differ.", "VASP then ran DD-RSH-CAM on two of the defect's structures and on the perfect cell, with the atoms held. Those are the states that were stable in r²SCAN or might become so, and the hybrid hasn't tested any other charge. The valence-band top is the perfect cell's highest level, moved by r²SCAN's step from its k-point to the true top, and the gap of 4.1 eV is DD-RSH-CAM's by our DFT code. These values leave out spin–orbit coupling, which hardly changes the ground state's gap. DD-RSH-CAM's share of exact exchange falls from 100% at short range to 24% at long range, which is the inverse of the crystal's electronic permittivity, and is half way between at 0.3 Å.", "As the Fermi level rises through the gap, the defect's charge seems to go from +2 to 0. (+2/0) isn't settled: at a charge of +1, the search for a trapped electron found only one that has at most a quarter of its orbital on any one atom, and whose depth this method can't give. Such a carrier can still be a small polaron that one atom shares with its neighbours. By r²SCAN or r²SCAN+rVV10, with the self-interaction taken out, most that we examined had over two thirds of their orbital on seven atoms. Whatever that state's energy, the charges +2 and 0 cross 3.47 eV above the valence-band top and 0.63 eV below the conduction-band bottom. The charge of 0 may not be stable at all, since the state at a charge of +1 may lie lower. No negative state was found to be stable in the gap.", "Counting from the valence-band top, the study from r²SCAN's energies, in HSE06's gap of 2.8 eV, has (+2/0) unsettled at 2.16 eV. Not all of that study's levels are settled.", "At a charge of +2, its 2 nearest Sb (at first 2.00 Å away) move about 0.25 Å outwards, and its nearest Zn (at first 2.06 Å away) moves about 0.2 Å outwards. At a charge of 0, its 2 nearest Sb (at first 2.00 Å away) move about 0.05 Å inwards, and its nearest Zn (at first 2.06 Å away) moves about 0.15 Å outwards.", "At a charge of 0, DD-RSH-CAM leaves a force of 0.9 eV/Å, net of any in the perfect cell, on an atom, so that state might gain up to some tenths of an eV by relaxing.", "No run was made at a negative charge, since the search stops where PBEsol shows no level of the defect's own for more electrons, so such a state isn't ruled out."]}, "run_times": {"this_property": ["Our DFT code, r²SCAN DFPT permittivity and Born charges with their ground state (18 atoms, 64 k-points, further k-points of its own for the field's response): 34 s on 16 vCPUs (AMD EPYC).", "Our DFT code, RPA@r²SCAN dielectric matrix at one q-point with its ground state (18 atoms, 4 k-points, 850 empty bands, 150 eV screening cutoff): 31 s on 16 vCPUs (AMD EPYC).", "Our DFT code, DD-RSH-CAM single point (18 atoms, 75 k-points): 25 s on 16 vCPUs (AMD EPYC).", "Our DFT code, DD-RSH-CAM's screened stand-in single point with band energies (18 atoms, 75 k-points, bands at 2 k-points): 97 s on 16 vCPUs (AMD EPYC).", "Our DFT code, r²SCAN single point (18 atoms, 75 k-points): 7 s on 4 vCPUs (Intel Xeon 6975P-C).", "Our DFT code, HSE06 single point with band energies (18 atoms, 75 k-points, bands at 2 k-points): 68 s on 16 vCPUs (AMD EPYC).", "Our DFT code, r²SCAN single point with band energies (18 atoms, 108 k-points, bands at 4 k-points): 11 s on 4 vCPUs (Intel Xeon Platinum 8488C).", "Our DFT code, r²SCAN DFPT Γ-point phonons, permittivity and Born charges with their ground state (18 atoms, 64 k-points, further k-points of its own for the field's response): 2.4 min on 4 vCPUs (AMD EPYC).", "pydefect, finite-size charge corrections, 11 runs: 2 to 4 s each on 4 vCPUs, summing to 27 s.", "Its runs, timed or not, include those on the perfect crystal, and the semilocal search for the defect's structures."]}}